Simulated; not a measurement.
{"formula": "MgHgZn2Se4", "space_group": "I-42m", "property": "large polarons", "method": {"name": "r²SCAN+rVV10, by Fröhlich's model and Feynman's solution of it, from the band masses, the Born charges and the vibrations at Γ, with the response to a field in r²SCAN", "program": "dft", "known_error": "In our tests on six simple semiconductors and halides, the electrons' coupling lay within 20% of the value that follows from measurements in five (listed by Devreese, arXiv:cond-mat/0004497) and was half of it in CuCl (whose measured phonon we took from memory), and holes, edges of d or f bands and compounds of Pb, Bi or Po weren't tested."}, "notes": ["Spin–orbit coupling is left out. Where an edge is made of the levels of Hg or Se, other than s levels, it can change that carrier's mass severalfold, and the other values change with the mass.", "Masses are in electron masses, at the polar phonons' energy from each band edge, and α is the Fröhlich coupling. The model leaves out short-range forces, which can trap a carrier whatever its α.", "The remaining notes are on the crystal's structure and ground state.", "The gap in r²SCAN+rVV10 is typically 20 to 30% too narrow, by our tests.", "With spin–orbit coupling a gap in r²SCAN+rVV10 is usually too narrow, so it needn't be nearer the real one than the gap without."], "caution": "Some of these results are doubtful; see the notes after them.", "values": {"electron_frohlich_coupling": 0.562, "electron_polaron_binding_meV": 13, "electron_polaron_mass_m_e": 0.14, "hole_frohlich_coupling": 1.22, "hole_polaron_binding_meV": 28, "hole_polaron_mass_m_e": 0.74, "mean_longitudinal_polar_phonon_meV": 23}, "structure": {"cell": {"a": 5.789, "c": 11.845}, "sites": [["Mg", "2a", 0, 0, 0], ["Hg", "2b", 0, 0, 0.5], ["Zn", "4d", 0, 0.5, 0.25], ["Se", "8i", 0.2421, 0.2421, 0.1352]], "relaxed_in": "r²SCAN+rVV10", "starting_structure": "a calculated one from the Alexandria database"}, "ground_state": {"method": "r²SCAN+rVV10", "program": "dft", "energy_above_hull_meV_per_atom": 29, "magnetic_order": "none"}, "notes_on_the_results": {"notes": ["ε∞ is 6.50 and ε₀ is 10.7, and 1/ε∞ − 1/ε₀, as a mean over directions, is 0.0607. The longitudinal polar modes that screen most lie between 7 and 40 meV. One mean stands for them only roughly.", "Electrons, at Γ: the conductivity mass is 0.13, and α uses ⟨√m⟩² = 0.13. Summed over the polar modes, α is 0.56, and with a mean phonon of 23 meV the length √(ħ/2mω) is 36.0 Å. The polaron is bound by 12.9 meV, and its mass is 0.14.", "Holes, at Γ: the conductivity mass is 0.58, and α uses ⟨√m⟩² = 0.61, over 2 bands. Summed over the polar modes, α is 1.22, and with a mean phonon of 23 meV the length √(ħ/2mω) is 16.6 Å. The polaron is bound by 28.2 meV, and its mass is 0.74. With the band's anisotropy, the coupling is taken to add to the polaron's mass as α = 1.38 would in a round band. By direction and band, the masses run from about 0.12 to 4.0 or more, so one mass stands for them only roughly.", "With so narrow a calculated gap, ε∞ and a light band's mass can be far off, and the polarons' values with them."]}, "run_times": {"this_property": ["r²SCAN+rVV10 finite-difference Γ-point phonons with their ground state (8 atoms, 147 k-points): 79 s on 16 vCPUs (AMD EPYC).", "r²SCAN DFPT permittivity and Born charges with their ground state (8 atoms, 147 k-points, further k-points of its own for the field's response): 34 s on 16 vCPUs (AMD EPYC).", "r²SCAN+rVV10 single point with band energies (8 atoms, 75 k-points, bands at 49 k-points): 13 s on 4 vCPUs (AMD EPYC).", "Together these used 31 vCPU-minutes."]}}